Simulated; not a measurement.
{"formula": "LaFeO3", "space_group": "Imma", "property": "orbital make-up of the electronic states", "method": {"name": "r²SCAN+U (U = 2.5 eV on Fe), with Löwdin's projections of the states", "program": "our DFT code", "known_error": "In our tests on eleven compounds of Cr to Ni, VASP's U, which acts on other orbitals than our DFT code's, gave the d states 1 to 9 points more of the valence edge, in one made the lowest empty state another band's, and moved the d states' centre up by up to 0.4 eV and the anion's p down by up to 0.6 in the five where those were compared, while another choice of orbitals often changes a share by 10 to 60% of itself."}, "notes": ["Our DFT code projects the states on free atoms' orbitals, made orthogonal by Löwdin's method, and our own script averages over energy, so counts and shares are approximate.", "A shell's centre is the mean energy of the middle 80% of its filled states, over all its element's atoms, and its marks are the means around their 10% and 90% points. Its count includes its share of the bonds, so a formally empty shell has one too.", "What a shell has below the lowest energy that is counted, as in the 2s bands of N, O and F, is left out, so its count can be short.", "Energies are from the valence-band top, and states are counted down to −12 eV. A shell may have gaps between its marks, so its centre is a mean and needn't be a level. Weight in a distant band can pull a mark far out, and the centre too.", "The U lowers the filled states of the shell that it acts on and raises the empty ones, so these figures depend on its size.", "The shares of the highest filled and the lowest empty state are means over any states that are degenerate with them. Those within 0.3 eV can differ, since a flatter band nearby can outweigh that state.", "The rest of the states lies in shells that aren't named, such as most elements' outer s, or in no orbital, as between the atoms. Most metals' empty p shells aren't projected on, so their neighbours' counts and shares take in part of that weight.", "The d shell of La is wide enough to take in part of the neighbours' states, so its weight in the filled states can be too high.", "The f shell of La is empty in the free atom, so its count is mixed in from other states, and its weight in the filled states depends much on the projection.", "r²SCAN puts the empty f levels of La too low, so their share of the lowest empty states can be too high.", "The remaining notes are on the crystal's structure and ground state.", "In our tests on oxides, the gap in r²SCAN with a U missed measured ones by 0.5 eV on average, and was about as often too wide as too narrow.", "r²SCAN+U can choose the wrong magnetic order, or give one to a crystal that really has none."], "structure": {"cell": {"a": 5.538, "b": 7.853, "c": 5.597}, "sites": [["La", "4e", 0, 0.25, 0.4915], ["Fe", "4a", 0, 0, 0], ["O", "4e", 0, 0.25, 0.9167], ["O", "8g", 0.25, 0.0458, 0.25]], "relaxed_in": "r²SCAN+U (U = 2.5 eV on Fe)", "starting_structure": "a calculated one from the Open Quantum Materials Database"}, "values": {"filled_shells": {"La 5d": {"electrons_per_atom": 1.2, "centre_eV": -3.04, "lower_mark_eV": -5.2, "upper_mark_eV": -1.5}, "La 4f": {"electrons_per_atom": 0.2, "centre_eV": -2.19, "lower_mark_eV": -4.4, "upper_mark_eV": -1.1}, "Fe 3d": {"electrons_per_atom": 5.7, "centre_eV": -5.51, "lower_mark_eV": -6.6, "upper_mark_eV": -1.5}, "O 2p": {"electrons_per_atom": 5.0, "centre_eV": -2.57, "lower_mark_eV": -5.2, "upper_mark_eV": -0.9}}, "shares_within_0.3_eV_of_the_valence_band_top_percent": {"O 2p": 76, "Fe 3d": 18, "La 5d": 1, "La 4f": 1, "the rest": 3}, "shares_within_0.3_eV_of_the_conduction_band_bottom_percent": {"Fe 3d": 86, "O 2p": 8, "La 5d": 2, "La 4f": 2, "the rest": 1}, "shares_of_the_highest_filled_state_percent": {"O 2p": 78, "Fe 3d": 18, "the rest": 3}, "shares_of_the_lowest_empty_state_percent": {"Fe 3d": 87, "O 2p": 5, "La 5d": 4, "La 4f": 3, "the rest": 1}}, "ground_state": {"method": "r²SCAN+U", "program": "our DFT code", "energy_above_hull_meV_per_atom": 0, "magnetic_order": "antiferromagnetic"}, "run_times": {"this_property": ["Our DFT code, r²SCAN+U single point with density of states (10 atoms, 6×6×6 k-mesh, 12×12×12 k-mesh for the density of states, spin-polarised): 37 s on 16 vCPUs (AMD EPYC)."]}}